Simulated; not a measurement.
{"formula": "SrSnTeO6", "space_group": "P312", "property": "electronic permittivity and Born charges", "method": {"name": "HSE06 perturbation theory, with the ions held, on the structure from r²SCAN", "program": "dft", "known_error": "In our tests of HSE06 on 19 crystals without moments, the electronic permittivity was typically 2% from the measured one, and at worst 35% too low."}, "notes": ["The indices and the reflectance, at normal incidence, hold well below the gap and above the vibrations, and the polarisability is by Clausius and Mossotti's relation. A single permittivity is a mean over directions, and the single index and the reflectance follow from the mean electronic permittivity. The principal indices are listed lowest first, and the birefringence is their spread.", "Tensors have x along a and y in the plane of a and b, and a Born tensor is that of the atom at its site's listed position, with a row for each direction of the field.", "The structure's stability wasn't tested in HSE06.", "The values leave out spin–orbit coupling.", "The remaining notes are on the crystal's structure and ground state.", "The gap in r²SCAN is typically 20 to 30% too narrow, by our tests."], "structure": {"cell": {"a": 5.319, "c": 5.368}, "sites": [["Sr", "1a", 0, 0, 0], ["Sn", "1d", "1/3", "2/3", 0.5], ["Te", "1f", "2/3", "1/3", 0.5], ["O", "6l", 0.3847, 0.0186, 0.705]], "relaxed_in": "r²SCAN", "starting_structure": "a calculated one, made by putting other elements into a structure from the Materials Project or the Crystallography Open Database and relaxing it with the learned potential PET-OMat"}, "values": {"electronic_permittivity": 3.13, "refractive_index": 1.77, "principal_refractive_indices": [1.661, 1.82, 1.82], "birefringence": 0.158, "reflectance_below_the_gap": 0.077, "electronic_polarisability_Å3_per_formula_unit": 13.0, "electronic_permittivity_tensor": [[3.31, 0, 0], [0, 3.31, 0], [0, 0, 2.76]], "born_charges_e": [{"site": "Sr", "mean": 2.67, "tensor": [[2.45, 0, 0], [0, 2.45, 0], [0, 0, 3.11]]}, {"site": "Sn", "mean": 3.79, "tensor": [[4.49, 0, 0], [0, 4.49, 0], [0, 0, 2.39]]}, {"site": "Te", "mean": 4.69, "tensor": [[5.32, 0, 0], [0, 5.32, 0], [0, 0, 3.42]]}, {"site": "O", "mean": -1.86, "tensor": [[-1.63, -0.1, 0.37], [-0.1, -2.46, 0.13], [0.43, 0.11, -1.49]]}]}, "ground_state": {"method": "r²SCAN", "program": "dft", "energy_above_hull_meV_per_atom": 0, "magnetic_order": "none"}, "run_times": {"this_property": ["HSE06 single point (9 atoms, 3×3×3 k-mesh): 9 s on 16 vCPUs (AMD EPYC).", "HSE06 DFPT permittivity and Born charges with their ground state (9 atoms, 3×3×3 k-mesh, further k-points of its own for the field's response): 28 s on 16 vCPUs (AMD EPYC).", "Together these used 9.9 vCPU-minutes."]}}